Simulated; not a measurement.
{"formula": "Sc6RuP2", "space_group": "P-62m", "property": "relaxed structure and formation energy", "method": {"name": "r²SCAN", "program": "dft", "known_error": "On compounds other than oxides and halides in our tests, it missed measured formation enthalpies by 0.06 eV per atom and volumes by 1.6% on average. Its competing phases and elements may have used any of our builds. Put on one zero, their energies agreed within 0.13 meV per atom in nine of ten, but about one magnetic run in fifty ended in another state."}, "notes": ["A learned potential took the relaxation's first steps, and DFT finished it. No distortion of lower symmetry was looked for, except any that an order of spins or orbitals brings, so the crystal may be unstable against one.", "The hull is built from a list of measured and predicted phases of these elements, in the same method. Most of those were relaxed by a learned potential and then loosely by DFT, which in a few left the potential's cell as it was.", "In our tests the cohesive energies of 22 transition metals missed by 0.4 eV per atom on average, and a compound carries its elements' errors in proportion.", "The states at the Fermi level are averaged over about 0.1 eV.", "A label such as Sc1 counts that element's sites, in the structure's order.", "The formation energy is relative to hcp Sc (ferromagnetic in r²SCAN, unlike the real metal; the moments lower that metal by about 40 meV per Sc atom), hcp Ru and black P (measured enthalpies usually start from red P or else from white P, which lies higher).", "Our list of phases has no other structure of this formula, so none was compared."], "caution": "Some of these results are doubtful; see the notes after them.", "values": {"formation_energy_eV_per_atom": -0.907, "energy_above_hull_meV_per_atom": 56, "cohesive_energy_eV_per_atom": 5.04, "band_gap_eV": 0.0, "states_at_fermi_level_per_eV_per_atom": 0.73, "unenhanced_sommerfeld_coefficient_mJ_per_K2_per_mol_of_atoms": 1.71, "density_g_per_cm3": 4.14, "volume_Å3_per_atom": 19.27, "magnetic_order": "ferromagnetic", "kind_of_order_is_decided_in_this_method": false, "net_moment_μB_per_formula_unit": 2.8, "dimensions_of_bonding": 3, "is_polar": false, "nearest_neighbours_Å": {"Sc–Ru": 2.65, "Sc–P": 2.74}, "neighbours": {"Sc1": "4 P at 2.91 Å, 1 Ru at 2.97 Å and 6 Sc (2 at 3.10 and 4 at 3.23 Å)", "Sc2": "2 Ru at 2.65 Å, 2 P at 2.74 Å and 8 Sc (2 at 3.10, 2 at 3.14 and 4 at 3.23 Å)", "Ru": "9 Sc (6 at 2.65 and 3 at 2.97 Å) [tricapped trigonal prism]", "P": "9 Sc (3 at 2.74 and 6 at 2.91 Å)"}, "shortest_distances_of_other_pairs_Å": {"Ru–Ru": 3.85}, "lowest_mixture_of_other_formulas": [{"formula": "Sc3P2", "space_group": "Pnma", "share_of_atoms": 0.509, "formation_energy_eV_per_atom": -1.425, "structure_is_from": "the Materials Project"}, {"formula": "Sc11Ru4", "space_group": "Fm-3m", "share_of_atoms": 0.417, "formation_energy_eV_per_atom": -0.411, "structure_is_from": "the Materials Project"}, {"formula": "Sc3P", "space_group": "Pnma", "share_of_atoms": 0.074, "formation_energy_eV_per_atom": -0.893, "structure_is_from": "the Materials Project"}], "energy_above_that_mixture_meV_per_atom": 56}, "structure": {"cell": {"a": 7.209, "c": 3.852}, "sites": [["Sc", "3f", 0.4119, 0, 0], ["Sc", "3g", 0.7483, 0, 0.5], ["Ru", "1a", 0, 0, 0], ["P", "2d", "1/3", "2/3", 0.5]], "relaxed_in": "r²SCAN", "before_relaxation": {"source": "a calculated one from the Open Quantum Materials Database", "space_group": "P-62m", "cell": {"a": 7.204, "c": 3.857}, "sites": [["Sc", "3f", 0.4098, 0, 0], ["Sc", "3g", 0.7478, 0, 0.5], ["Ru", "1a", 0, 0, 0], ["P", "2d", "1/3", "2/3", 0.5]]}}, "notes_on_the_results": {"notes": ["Through its 4 P, Sc1 shares edges with 8 Sc, and corners with 16 Sc (Sc–P–Sc 70 to 138°). Through its 2 P, Sc2 shares edges with 2 Sc, and corners with 12 Sc (Sc–P–Sc 70 to 138°). That count leaves out Ru.", "The magnetic order is undecided, since the lowest states are too close to rank with confidence. DFT often gives a metal weak moments that the real one lacks, so this one's may not be real."]}, "run_times": {"relaxation_and_ground_state": ["The learned potential PET-MAD, first guess at the structure, which DFT may not use (9 atoms): 14 s on 4 vCPUs (AMD EPYC).", "r²SCAN single point, 6 runs (9 atoms): from 11 s (360 k-points, light settings) to 63 s (624 k-points, spin-polarised) on 4 vCPUs (AMD EPYC), summing to 3.5 min.", "r²SCAN single point, 10 runs (spin-polarised): from 15 s (9 atoms, 360 k-points, light settings) to 71 s (18 atoms, 312 k-points) on 16 vCPUs (AMD EPYC), summing to 5.6 min.", "r²SCAN relaxation, 2 runs (spin-polarised, 5 steps): 18 s (9 atoms, 270 k-points) and 43 s (18 atoms, 112 k-points) on 16 vCPUs (AMD EPYC).", "r²SCAN single point (18 atoms, 180 k-points, spin-polarised, light settings): 54 s on 16 vCPUs (AMD EPYC).", "r²SCAN single point with band energies (9 atoms, 624 k-points, bands at 128 k-points, spin-polarised): 26 s on 16 vCPUs (AMD EPYC).", "Together these used 2.4 vCPU-hours."]}}